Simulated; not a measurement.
{"material": "ErPt₂ on diamond(110)", "family": "contacts to diamond", "design": {"semiconductor": "diamond", "face": "(110)", "contact": "ErPt2", "termination": null}, "name": "ErPt₂ on diamond(110)", "semiconductor": "diamond", "semiconductor_face": "(110)", "contact": "ErPt2", "contact_structure": "relaxed from COD 1524291", "contact_space_group": "Fd-3m", "spin": "none, so any magnetic order is left out", "terminating_element": null, "segregated_element": null, "method": "Periodic cells of alternating semiconductor and contact, each with two interfaces and its own orientation of the contact, which takes the strain. The learned potential PET-MAD chose each cell's endings and arrangement. Our DFT code then relaxed all but the semiconductor's middle in r²SCAN (PAW, 480 eV). A barrier joins r²SCAN's Fermi level to the bulk's HSE06 band edges through the electrostatic potential in that middle, with spin–orbit coupling in the valence edge. It and the interface energy are means of the cell's two interfaces. The interface energy is against the bulk semiconductor and the strained contact, whose strain energy is the learned potential's, at the chemical potentials given, which are in the middle of any range that is left free, and against the pure element for any added atoms. That with no reservoir has each cell at the potentials that favour it least, of those that the two crystals allow. A relaxation has settled once its forces are under 0.12 eV/Å and the next step promises under 0.03 eV, or once they are under 0.35 eV/Å and two steps have gained under 0.03 eV.", "check_against_measurements": {"summary": "This method failed its comparison with measurements on such contacts. Against published hole barriers of 38 contacts on bare or terminated diamond, it was 0.62 eV off (root mean square), and 0.31 eV too high on average. The difference between two contacts or terminations was 0.66 eV off, which ties with the 0.67 eV of predicting none. Compounds and interface energies are unchecked. That comparison came before terminated faces were made to keep their order, and a rerun of most of those cases was no better. The calculated gap is 5.30 eV, against a measured 5.47 (as quoted by Baumann and Nemanich, Journal of Applied Physics 83, 2072, 1998). So these values are this method's, and aren't known to be a real contact's.", "properties": {}}, "known_limit": "Where our DFT code holds a lanthanide's 4f shell in the core, it uses pslibrary's PAW files with an added f projector. That projector was set by agreement with VASP, so a repeat in VASP isn't wholly independent.", "notes": ["the 4f electrons of Er are held in the core, as for a trivalent atom", "every interface is clean and at 0 K; the search lets the outer 3 to 4 Å of each crystal mix, which for a reactive metal can take up most or all of the contact, as that may be only 11 Å thick", "the search is short and can miss the lowest arrangement, and the barriers have no image lowering or band bending", "the k-mesh is shifted to leave out the zone's centre, so states at a band's very edge aren't sampled; a negative barrier means that the Fermi level lies in the band, and its size is rough", "VASP supplied the band edges' small steps from the k-mesh to the true extrema, and the spin–orbit shift", "the learned potential was given Y in place of Er"], "electron_barrier_eV": 4.11, "hole_barrier_eV": 1.19, "hse06_band_gap_eV": 5.3, "interface_energy_J_per_m2": 4.2, "interface_energy_with_no_reservoir_J_per_m2": 4.34, "values_are": "means over the cells", "cells_without_a_result": 0, "barrier_standard_error_eV": 0.1, "barrier_standard_error_is": "from the 0.14 eV by which such a contact's cells usually scatter", "chemical_potentials_against_the_elements_eV": {"C": 0.0, "Er": -1.82, "Pt": -0.91}, "cells": [{"contact_face": "(100)", "contact_strains_percent": [-0.6, -6.3], "area_angstrom2": 53.8, "formula": "C144Er14Pt26", "electron_barrier_eV": 4.17, "hole_barrier_eV": 1.12, "interface_energy_J_per_m2": 4.1, "k_mesh": [4, 4, 1], "largest_force_eV_per_angstrom": 0.302, "relaxation_settled": true, "thickest_mixed_layer_angstrom": 0.0, "contact_atoms": 40, "contact_atoms_over_3.6_angstrom_from_the_semiconductors": 28, "structure_from_the_learned_potential": {"lattice_angstrom": [[0.0, 7.121, 0.0], [-7.553, 0.0, 0.0], [1.855, -3.607, 29.916]], "species": ["Er", "Er", "Pt", "Pt", "Pt", "Pt", "Er", "Pt", "Er", "Er", "Pt", "Pt", "C", "C", "C", "C", "C", "C", "C", "C", "C", "C", "C", "C", "C", "C", "C", "C", "C", "C", "C", "C", "C", "C", "C", "C", "C", "C", "C", "C", "C", "C", "C", "C", "C", "C", "C", "C", "C", "C", "C", "C", "C", "C", "C", "C", "C", "C", "C", "C", "C", "C", "C", "C", "C", "C", "C", "C", "C", "C", "C", "C", "C", "C", "C", "C", "C", "C", "C", "C", "C", "C", "C", "C", "C", "C", "C", "C", "C", "C", "C", "C", "C", "C", "C", "C", "C", "C", "C", "C", "C", "C", "C", "C", "C", "C", "C", "C", "C", "C", "C", "C", "C", "C", "C", "C", "C", "C", "C", "C", "C", "C", "C", "C", "C", "C", "C", "C", "C", "C", "C", "C", "C", "C", "C", "C", "C", "C", "C", "C", "C", "C", "C", "C", "C", "C", "C", "C", "C", "C", "C", "C", "C", "C", "C", "C", "Pt", "Pt", "Er", "Er", "Pt", "Er", "Pt", "Pt", "Pt", "Pt", "Er", "Er", "Pt", "Pt", "Pt", "Pt", "Er", "Er", "Pt", "Pt", "Pt", "Pt", "Er", "Er", "Pt", "Pt", "Pt", "Pt"], "cartesian_positions_angstrom": [[-6.519, 1.545, -11.554], [-2.389, 4.707, -11.536], [-5.175, 4.388, -11.144], [-1.976, 0.271, -11.115], [-7.315, 5.946, -10.909], [-3.79, 2.23, -10.812], [-1.636, 2.153, -9.049], [-1.604, 5.754, -8.945], [-4.278, -0.049, -9.017], [-6.567, 4.027, -8.737], [-7.01, 0.45, -8.572], [-3.772, 4.036, -8.558], [-6.344, 1.818, -7.011], [-5.0, 2.63, -6.982], [-3.768, 1.771, -6.962], [-0.044, 2.673, -6.933], [-3.776, 5.344, -6.904], [-2.5, 6.162, -6.892], [-1.234, 5.424, -6.872], [-2.559, 2.622, -6.851], [-7.505, 6.213, -6.85], [-5.029, 6.177, -6.858], [-1.273, 1.865, -6.817], [-6.273, 5.397, -6.841], [-2.518, 0.029, -5.698], [-1.26, 4.432, -5.694], [-6.289, 0.914, -5.686], [-5.032, 3.559, -5.686], [-3.779, 0.88, -5.689], [-1.259, 0.889, -5.667], [-5.033, 0.025, -5.682], [-2.537, 3.581, -5.662], [-7.558, 3.574, -5.669], [-3.782, 4.44, -5.645], [0.013, 0.042, -5.658], [-6.297, 4.429, -5.656], [-2.514, 6.235, -4.423], [-6.291, 1.788, -4.418], [-1.252, 5.349, -4.414], [-0.002, 2.671, -4.413], [-3.776, 1.778, -4.415], [-5.035, 2.666, -4.418], [-3.776, 5.347, -4.402], [-2.521, 2.673, -4.402], [-5.037, 6.239, -4.403], [0.01, 6.24, -4.405], [-1.264, 1.78, -4.392], [-6.289, 5.337, -4.398], [0.0, 0.0, -3.147], [-1.259, 4.451, -3.147], [0.0, 3.561, -3.147], [-1.259, 0.89, -3.147], [-5.036, 0.0, -3.147], [-6.294, 4.451, -3.147], [-5.036, 3.561, -3.147], [-6.294, 0.89, -3.147], [-2.518, 0.0, -3.147], [-3.777, 4.451, -3.147], [-2.518, 3.561, -3.147], [-3.777, 0.89, -3.147], [-6.294, 1.78, -1.888], [0.0, 6.231, -1.888], [-6.294, 5.341, -1.888], [0.0, 2.67, -1.888], [-3.777, 1.78, -1.888], [-5.036, 6.231, -1.888], [-3.777, 5.341, -1.888], [-5.036, 2.67, -1.888], [-1.259, 1.78, -1.888], [-2.518, 6.231, -1.888], [-1.259, 5.341, -1.888], [-2.518, 2.67, -1.888], [-5.036, 3.561, -0.629], [-6.294, 0.89, -0.629], [-5.036, 0.0, -0.629], [-6.294, 4.451, -0.629], [-2.518, 3.561, -0.629], [-3.777, 0.89, -0.629], [-2.518, 0.0, -0.629], [-3.777, 4.451, -0.629], [0.0, 3.561, -0.629], [-1.259, 0.89, -0.629], [0.0, 0.0, -0.629], [-1.259, 4.451, -0.629], [-3.777, 5.341, 0.629], [-5.036, 2.67, 0.629], [-3.777, 1.78, 0.629], [-5.036, 6.231, 0.629], [-1.259, 5.341, 0.629], [-2.518, 2.67, 0.629], [-1.259, 1.78, 0.629], [-2.518, 6.231, 0.629], [-6.294, 5.341, 0.629], [-7.553, 2.67, 0.629], [-6.294, 1.78, 0.629], [-7.553, 6.231, 0.629], [-2.518, 0.0, 1.888], [-3.777, 4.451, 1.888], [-2.518, 3.561, 1.888], [-3.777, 0.89, 1.888], [0.0, 0.0, 1.888], [-1.259, 4.451, 1.888], [0.0, 3.561, 1.888], [-1.259, 0.89, 1.888], [-5.036, 0.0, 1.888], [-6.294, 4.451, 1.888], [-5.036, 3.561, 1.888], [-6.294, 0.89, 1.888], [-1.259, 1.78, 3.147], [-2.518, 6.231, 3.147], [-1.259, 5.341, 3.147], [-2.518, 2.67, 3.147], [-6.294, 1.78, 3.147], [-7.553, 6.231, 3.147], [-6.294, 5.341, 3.147], [-7.553, 2.67, 3.147], [-3.777, 1.78, 3.147], [-5.036, 6.231, 3.147], [-3.777, 5.341, 3.147], [-5.036, 2.67, 3.147], [-2.511, -0.007, 4.399], [-5.04, 3.558, 4.4], [-1.258, 0.888, 4.398], [-6.298, 4.446, 4.39], [-3.769, 0.885, 4.391], [-3.776, 4.446, 4.406], [-5.034, 0.002, 4.419], [-1.261, 4.443, 4.415], [-0.002, 7.116, 4.408], [-6.296, 0.883, 4.413], [-7.556, 3.556, 4.415], [-2.514, 3.562, 4.418], [-2.52, 6.196, 5.65], [-0.009, 6.201, 5.65], [-3.782, 5.347, 5.659], [-5.033, 2.653, 5.663], [-3.763, 1.804, 5.642], [-1.255, 1.788, 5.679], [-6.31, 5.349, 5.653], [-2.51, 2.676, 5.676], [-5.035, 6.199, 5.684], [-7.557, 2.648, 5.685], [-1.26, 5.321, 5.691], [-6.295, 1.794, 5.695], [-2.5, 0.049, 6.832], [-5.05, 3.629, 6.809], [-6.336, 4.383, 6.83], [-1.25, 0.824, 6.861], [-3.733, 0.869, 6.845], [-5.011, 0.066, 6.866], [-6.275, 0.804, 6.888], [-0.001, 7.113, 6.902], [-3.83, 4.447, 6.921], [-7.551, 3.543, 6.965], [-1.234, 4.402, 6.991], [-2.579, 3.591, 6.989], [-0.042, 5.808, 8.568], [-3.318, 2.234, 8.535], [-2.868, 5.805, 8.722], [-0.611, 1.702, 9.059], [-5.415, 0.419, 8.953], [-5.535, 3.888, 9.044], [-7.62, 3.921, 10.941], [-3.471, 0.694, 10.864], [-5.752, 2.022, 11.117], [-1.451, 6.099, 11.112], [-6.238, 6.491, 11.499], [-2.816, 3.347, 11.578], [-3.632, 5.956, 12.792], [-7.469, 2.419, 13.197], [-5.478, 4.06, 12.817], [-1.861, 0.719, 13.103], [-0.844, 5.094, 13.904], [-4.633, 1.471, 13.875], [-5.615, 5.97, 14.734], [-1.808, 2.429, 15.101], [-3.656, 4.232, 14.791], [-7.53, 0.574, 15.182], [-2.744, 6.893, 16.016], [-6.522, 3.231, 16.018], [-3.832, 2.595, 16.871], [-7.254, 5.754, 17.024], [-5.41, 0.51, 16.922], [-1.922, 4.361, 16.86]]}, "structure_relaxed_in_r2scan": {"lattice_angstrom": [[0.0, 7.121, 0.0], [-7.553, 0.0, 0.0], [1.712, -3.581, 29.673]], "species": ["Er", "Er", "Pt", "Pt", "Pt", "Pt", "Er", "Pt", "Er", "Er", "Pt", "Pt", "C", "C", "C", "C", "C", "C", "C", "C", "C", "C", "C", "C", "C", "C", "C", "C", "C", "C", "C", "C", "C", "C", "C", "C", "C", "C", "C", "C", "C", "C", "C", "C", "C", "C", "C", "C", "C", "C", "C", "C", "C", "C", "C", "C", "C", "C", "C", "C", "C", "C", "C", "C", "C", "C", "C", "C", "C", "C", "C", "C", "C", "C", "C", "C", "C", "C", "C", "C", "C", "C", "C", "C", "C", "C", "C", "C", "C", "C", "C", "C", "C", "C", "C", "C", "C", "C", "C", "C", "C", "C", "C", "C", "C", "C", "C", "C", "C", "C", "C", "C", "C", "C", "C", "C", "C", "C", "C", "C", "C", "C", "C", "C", "C", "C", "C", "C", "C", "C", "C", "C", "C", "C", "C", "C", "C", "C", "C", "C", "C", "C", "C", "C", "C", "C", "C", "C", "C", "C", "C", "C", "C", "C", "C", "C", "Pt", "Pt", "Er", "Er", "Pt", "Er", "Pt", "Pt", "Pt", "Pt", "Er", "Er", "Pt", "Pt", "Pt", "Pt", "Er", "Er", "Pt", "Pt", "Pt", "Pt", "Er", "Er", "Pt", "Pt", "Pt", "Pt"], "cartesian_positions_angstrom": [[-6.372, 1.398, -11.479], [-2.213, 4.507, -11.39], [-5.039, 4.364, -10.946], [-1.962, 0.105, -11.07], [-7.227, 5.89, -10.854], [-3.717, 2.136, -10.707], [-1.561, 1.966, -8.992], [-1.481, 5.662, -8.882], [-4.211, -0.366, -9.11], [-6.531, 3.909, -8.679], [-6.819, 0.526, -8.678], [-3.665, 3.903, -8.501], [-6.329, 1.815, -7.002], [-5.002, 2.634, -6.954], [-3.782, 1.794, -6.866], [-0.039, 2.656, -6.907], [-3.767, 5.341, -6.883], [-2.506, 6.168, -6.859], [-1.238, 5.409, -6.828], [-2.581, 2.632, -6.857], [-7.524, 6.178, -6.807], [-5.029, 6.177, -6.845], [-1.279, 1.846, -6.821], [-6.279, 5.404, -6.867], [-2.516, 0.022, -5.686], [-1.261, 4.413, -5.682], [-6.287, 0.906, -5.695], [-5.031, 3.557, -5.675], [-3.775, 0.869, -5.676], [-1.268, 0.902, -5.66], [-5.025, 0.021, -5.68], [-2.532, 3.57, -5.655], [-7.555, 3.562, -5.671], [-3.781, 4.439, -5.642], [0.002, 0.05, -5.679], [-6.293, 4.423, -5.666], [-2.512, 6.23, -4.413], [-6.297, 1.785, -4.419], [-1.258, 5.342, -4.416], [-0.004, 2.668, -4.406], [-3.781, 1.78, -4.404], [-5.04, 2.661, -4.41], [-3.776, 5.349, -4.399], [-2.523, 2.665, -4.398], [-5.034, 6.235, -4.403], [0.003, 6.23, -4.405], [-1.263, 1.784, -4.39], [-6.286, 5.345, -4.406], [0.0, 0.0, -3.147], [-1.259, 4.451, -3.147], [0.0, 3.561, -3.147], [-1.259, 0.89, -3.147], [-5.036, 0.0, -3.147], [-6.294, 4.451, -3.147], [-5.036, 3.561, -3.147], [-6.294, 0.89, -3.147], [-2.518, 0.0, -3.147], [-3.777, 4.451, -3.147], [-2.518, 3.561, -3.147], [-3.777, 0.89, -3.147], [-6.294, 1.78, -1.888], [0.0, 6.231, -1.888], [-6.294, 5.341, -1.888], [0.0, 2.67, -1.888], [-3.777, 1.78, -1.888], [-5.036, 6.231, -1.888], [-3.777, 5.341, -1.888], [-5.036, 2.67, -1.888], [-1.259, 1.78, -1.888], [-2.518, 6.231, -1.888], [-1.259, 5.341, -1.888], [-2.518, 2.67, -1.888], [-5.036, 3.561, -0.629], [-6.294, 0.89, -0.629], [-5.036, 0.0, -0.629], [-6.294, 4.451, -0.629], [-2.518, 3.561, -0.629], [-3.777, 0.89, -0.629], [-2.518, 0.0, -0.629], [-3.777, 4.451, -0.629], [0.0, 3.561, -0.629], [-1.259, 0.89, -0.629], [0.0, 0.0, -0.629], [-1.259, 4.451, -0.629], [-3.777, 5.341, 0.629], [-5.036, 2.67, 0.629], [-3.777, 1.78, 0.629], [-5.036, 6.231, 0.629], [-1.259, 5.341, 0.629], [-2.518, 2.67, 0.629], [-1.259, 1.78, 0.629], [-2.518, 6.231, 0.629], [-6.294, 5.341, 0.629], [-7.553, 2.67, 0.629], [-6.294, 1.78, 0.629], [-7.553, 6.231, 0.629], [-2.518, 0.0, 1.888], [-3.777, 4.451, 1.888], [-2.518, 3.561, 1.888], [-3.777, 0.89, 1.888], [0.0, 0.0, 1.888], [-1.259, 4.451, 1.888], [0.0, 3.561, 1.888], [-1.259, 0.89, 1.888], [-5.036, 0.0, 1.888], [-6.294, 4.451, 1.888], [-5.036, 3.561, 1.888], [-6.294, 0.89, 1.888], [-1.259, 1.78, 3.147], [-2.518, 6.231, 3.147], [-1.259, 5.341, 3.147], [-2.518, 2.67, 3.147], [-6.294, 1.78, 3.147], [-7.553, 6.231, 3.147], [-6.294, 5.341, 3.147], [-7.553, 2.67, 3.147], [-3.777, 1.78, 3.147], [-5.036, 6.231, 3.147], [-3.777, 5.341, 3.147], [-5.036, 2.67, 3.147], [-2.513, -0.0, 4.407], [-5.039, 3.564, 4.393], [-1.263, 0.89, 4.404], [-6.295, 4.451, 4.405], [-3.767, 0.892, 4.406], [-3.78, 4.448, 4.404], [-5.034, 0.01, 4.41], [-1.26, 4.444, 4.413], [-0.0, 7.132, 4.403], [-6.294, 0.891, 4.414], [-7.554, 3.564, 4.402], [-2.518, 3.568, 4.418], [-2.52, 6.207, 5.668], [-0.011, 6.219, 5.647], [-3.781, 5.344, 5.666], [-5.042, 2.68, 5.664], [-3.769, 1.83, 5.682], [-1.248, 1.795, 5.682], [-6.306, 5.363, 5.66], [-2.508, 2.687, 5.691], [-5.034, 6.201, 5.676], [-7.558, 2.649, 5.676], [-1.262, 5.335, 5.683], [-6.297, 1.808, 5.686], [-2.498, 0.054, 6.874], [-5.058, 3.634, 6.818], [-6.356, 4.422, 6.862], [-1.248, 0.837, 6.861], [-3.742, 0.836, 6.811], [-5.009, 0.07, 6.825], [-6.277, 0.827, 6.857], [0.016, 7.119, 6.889], [-3.821, 4.438, 6.897], [-7.554, 3.579, 6.863], [-1.227, 4.407, 6.953], [-2.551, 3.603, 6.989], [0.121, 5.672, 8.526], [-3.033, 2.346, 8.667], [-2.786, 5.661, 8.671], [-0.507, 1.372, 9.147], [-5.263, 0.396, 8.865], [-5.408, 3.657, 8.993], [-7.54, 3.861, 10.831], [-3.438, 0.612, 10.831], [-5.791, 1.85, 11.085], [-1.311, 6.126, 10.912], [-6.086, 6.312, 11.326], [-2.651, 3.182, 11.49], [-3.478, 5.674, 12.556], [-7.549, 2.389, 13.124], [-5.45, 3.907, 12.712], [-1.879, 0.581, 13.049], [-0.847, 5.04, 13.814], [-4.581, 1.385, 13.725], [-5.63, 6.044, 14.384], [-1.912, 2.37, 14.962], [-3.764, 4.216, 14.73], [-7.58, 0.526, 15.156], [-2.786, 6.841, 15.936], [-6.529, 3.078, 15.885], [-3.897, 2.484, 16.724], [-7.221, 5.54, 16.789], [-5.402, 0.315, 16.864], [-2.014, 4.314, 16.706]]}}, {"contact_face": "(100)", "contact_strains_percent": [-0.6, -6.3], "area_angstrom2": 53.8, "formula": "C156Er11Pt22", "electron_barrier_eV": 4.04, "hole_barrier_eV": 1.25, "interface_energy_J_per_m2": 4.3, "rough_electron_barriers_at_the_semiconductors_upper_and_lower_faces_from_the_field_in_its_middle_eV": [4.13, 3.96], "k_mesh": [6, 4, 1], "largest_force_eV_per_angstrom": 0.34, "relaxation_settled": true, "thickest_mixed_layer_angstrom": 0.0, "contact_atoms": 33, "contact_atoms_over_3.6_angstrom_from_the_semiconductors": 22, "structure_from_the_learned_potential": {"lattice_angstrom": [[5.035, 0.0, 0.0], [0.0, 10.682, 0.0], [0.361, 0.705, 28.881]], "species": ["Pt", "Pt", "Pt", "Pt", "Pt", "Pt", "Er", "Er", "Pt", "Er", "C", "C", "C", "C", "C", "C", "C", "C", "C", "C", "C", "C", "C", "C", "C", "C", "C", "C", "C", "C", "C", "C", "C", "C", "C", "C", "C", "C", "C", "C", "C", "C", "C", "C", "C", "C", "C", "C", "C", "C", "C", "C", "C", "C", "C", "C", "C", "C", "C", "C", "C", "C", "C", "C", "C", "C", "C", "C", "C", "C", "C", "C", "C", "C", "C", "C", "C", "C", "C", "C", "C", "C", "C", "C", "C", "C", "C", "C", "C", "C", "C", "C", "C", "C", "C", "C", "C", "C", "C", "C", "C", "C", "C", "C", "C", "C", "C", "C", "C", "C", "C", "C", "C", "C", "C", "C", "C", "C", "C", "C", "C", "C", "C", "C", "C", "C", "C", "C", "C", "C", "C", "C", "C", "C", "C", "C", "C", "C", "C", "C", "C", "C", "C", "C", "C", "C", "C", "C", "C", "C", "C", "C", "C", "C", "C", "C", "C", "C", "C", "C", "C", "C", "C", "C", "C", "C", "Pt", "Pt", "Er", "Pt", "Er", "Pt", "Pt", "Pt", "Pt", "Er", "Er", "Pt", "Pt", "Pt", "Pt", "Er", "Er", "Pt", "Pt", "Pt", "Pt", "Er", "Er"], "cartesian_positions_angstrom": [[3.836, 5.102, -12.452], [1.191, 10.4, -12.228], [1.285, 4.841, -12.36], [3.716, 10.57, -12.219], [0.007, 6.45, -10.245], [5.007, 3.539, -10.308], [2.491, 1.927, -10.228], [2.511, 8.922, -10.014], [5.016, 0.682, -10.01], [2.525, 5.383, -9.926], [0.001, 7.24, -8.244], [2.516, 10.676, -8.212], [2.516, 7.212, -8.16], [2.508, 3.6, -8.162], [5.026, 3.64, -8.141], [1.244, 0.801, -8.136], [3.786, 0.803, -8.134], [3.762, 8.001, -8.116], [1.272, 8.006, -8.115], [1.254, 4.39, -8.087], [3.767, 4.388, -8.083], [-0.003, 0.035, -8.03], [-0.006, 6.24, -6.957], [5.028, 2.64, -6.96], [1.254, 1.795, -6.948], [3.769, 1.793, -6.946], [3.775, 5.383, -6.944], [2.51, 6.235, -6.934], [1.246, 5.381, -6.941], [2.512, 2.651, -6.94], [2.519, 9.783, -6.925], [1.263, 8.909, -6.905], [3.775, 8.909, -6.908], [5.036, 9.738, -6.91], [0.002, 7.124, -5.678], [-0.017, 3.565, -5.683], [1.266, 0.887, -5.668], [3.784, 0.887, -5.664], [3.764, 4.461, -5.671], [2.502, 3.57, -5.675], [2.521, 7.122, -5.657], [2.525, -0.004, -5.665], [1.263, 8.008, -5.651], [1.24, 4.462, -5.664], [0.007, -0.004, -5.658], [3.778, 8.012, -5.65], [5.036, 2.675, -4.416], [3.777, 1.784, -4.41], [5.03, 6.232, -4.414], [2.513, 6.225, -4.404], [2.516, 2.674, -4.413], [3.775, 5.337, -4.407], [1.258, 1.78, -4.41], [2.523, 9.789, -4.4], [5.042, 9.79, -4.401], [1.265, 8.898, -4.4], [1.251, 5.342, -4.403], [3.783, 8.9, -4.398], [0.0, 7.121, -3.147], [3.777, 4.451, -3.147], [0.0, 0.0, -3.147], [3.777, 8.011, -3.147], [0.0, 3.561, -3.147], [3.777, 0.89, -3.147], [2.518, 7.121, -3.147], [1.259, 4.451, -3.147], [2.518, 0.0, -3.147], [1.259, 8.011, -3.147], [2.518, 3.561, -3.147], [1.259, 0.89, -3.147], [1.259, 8.902, -1.888], [0.0, 6.231, -1.888], [1.259, 1.78, -1.888], [0.0, 9.792, -1.888], [1.259, 5.341, -1.888], [0.0, 2.67, -1.888], [3.777, 8.902, -1.888], [2.518, 6.231, -1.888], [3.777, 1.78, -1.888], [2.518, 9.792, -1.888], [3.777, 5.341, -1.888], [2.518, 2.67, -1.888], [2.518, 0.0, -0.629], [1.259, 8.011, -0.629], [2.518, 3.561, -0.629], [1.259, 0.89, -0.629], [2.518, 7.121, -0.629], [1.259, 4.451, -0.629], [0.0, 0.0, -0.629], [3.777, 8.011, -0.629], [0.0, 3.561, -0.629], [3.777, 0.89, -0.629], [0.0, 7.121, -0.629], [3.777, 4.451, -0.629], [3.777, 1.78, 0.629], [2.518, 9.792, 0.629], [3.777, 5.341, 0.629], [2.518, 2.67, 0.629], [3.777, 8.902, 0.629], [2.518, 6.231, 0.629], [1.259, 1.78, 0.629], [0.0, 9.792, 0.629], [1.259, 5.341, 0.629], [0.0, 2.67, 0.629], [1.259, 8.902, 0.629], [0.0, 6.231, 0.629], [0.0, 3.561, 1.888], [3.777, 0.89, 1.888], [0.0, 7.121, 1.888], [3.777, 4.451, 1.888], [0.0, 0.0, 1.888], [3.777, 8.011, 1.888], [2.518, 3.561, 1.888], [1.259, 0.89, 1.888], [2.518, 7.121, 1.888], [1.259, 4.451, 1.888], [2.518, 0.0, 1.888], [1.259, 8.011, 1.888], [1.259, 5.341, 3.147], [0.0, 2.67, 3.147], [1.259, 8.902, 3.147], [0.0, 6.231, 3.147], [1.259, 1.78, 3.147], [0.0, 9.792, 3.147], [3.777, 5.341, 3.147], [2.518, 2.67, 3.147], [3.777, 8.902, 3.147], [2.518, 6.231, 3.147], [3.777, 1.78, 3.147], [2.518, 9.792, 3.147], [2.519, 3.567, 4.395], [3.777, 4.447, 4.39], [1.254, 4.449, 4.4], [0.001, 3.563, 4.401], [5.027, 7.127, 4.406], [2.509, 7.12, 4.408], [1.251, 8.009, 4.414], [1.267, 0.895, 4.408], [3.764, 8.014, 4.416], [5.041, -0.003, 4.417], [3.782, 0.888, 4.416], [2.517, -0.006, 4.421], [3.783, 5.35, 5.636], [2.509, 6.191, 5.656], [1.252, 5.346, 5.659], [5.028, 6.214, 5.655], [2.543, 2.692, 5.661], [1.276, 1.854, 5.656], [0.009, 2.686, 5.675], [3.788, 1.806, 5.665], [3.759, 8.893, 5.7], [1.242, 8.884, 5.712], [2.507, 9.754, 5.71], [5.025, 9.744, 5.716], [1.272, 0.859, 6.767], [0.009, 0.126, 6.801], [2.459, 7.121, 6.862], [3.828, 4.428, 6.873], [2.513, 0.088, 6.873], [2.557, 3.613, 6.889], [1.302, 4.388, 6.901], [3.794, 0.874, 6.91], [0.024, 3.592, 6.918], [4.969, 7.141, 6.898], [3.722, 7.946, 6.925], [1.225, 7.913, 6.943], [4.282, 5.771, 8.496], [1.722, 5.653, 8.644], [3.627, 2.578, 8.758], [1.36, 0.314, 8.753], [2.669, 8.473, 9.016], [0.287, 4.331, 10.607], [0.24, 9.703, 10.741], [0.381, 7.045, 10.664], [0.435, 1.64, 10.811], [2.841, 5.572, 11.306], [2.829, 0.324, 11.514], [1.318, 3.177, 12.842], [1.241, 8.485, 12.934], [3.845, 2.964, 12.418], [3.752, 8.269, 12.404], [0.283, 5.796, 13.604], [0.266, 0.383, 13.743], [2.939, 4.39, 14.527], [2.894, 9.724, 14.698], [2.774, 1.71, 14.556], [2.764, 7.074, 14.603], [0.314, 3.069, 15.879], [0.352, 8.445, 16.039]]}, "structure_relaxed_in_r2scan": {"lattice_angstrom": [[5.035, 0.0, 0.0], [0.0, 10.682, 0.0], [0.36, 0.723, 28.693]], "species": ["Pt", "Pt", "Pt", "Pt", "Pt", "Pt", "Er", "Er", "Pt", "Er", "C", "C", "C", "C", "C", "C", "C", "C", "C", "C", "C", "C", "C", "C", "C", "C", "C", "C", "C", "C", "C", "C", "C", "C", "C", "C", "C", "C", "C", "C", "C", "C", "C", "C", "C", "C", "C", "C", "C", "C", "C", "C", "C", "C", "C", "C", "C", "C", "C", "C", "C", "C", "C", "C", "C", "C", "C", "C", "C", "C", "C", "C", "C", "C", "C", "C", "C", "C", "C", "C", "C", "C", "C", "C", "C", "C", "C", "C", "C", "C", "C", "C", "C", "C", "C", "C", "C", "C", "C", "C", "C", "C", "C", "C", "C", "C", "C", "C", "C", "C", "C", "C", "C", "C", "C", "C", "C", "C", "C", "C", "C", "C", "C", "C", "C", "C", "C", "C", "C", "C", "C", "C", "C", "C", "C", "C", "C", "C", "C", "C", "C", "C", "C", "C", "C", "C", "C", "C", "C", "C", "C", "C", "C", "C", "C", "C", "C", "C", "C", "C", "C", "C", "C", "C", "C", "C", "Pt", "Pt", "Er", "Pt", "Er", "Pt", "Pt", "Pt", "Pt", "Er", "Er", "Pt", "Pt", "Pt", "Pt", "Er", "Er", "Pt", "Pt", "Pt", "Pt", "Er", "Er"], "cartesian_positions_angstrom": [[3.826, 5.135, -12.384], [1.25, 10.379, -12.103], [1.276, 4.858, -12.288], [3.774, 10.531, -12.205], [0.023, 6.455, -10.238], [4.974, 3.588, -10.268], [2.466, 1.983, -10.136], [2.548, 8.96, -9.953], [4.982, 0.708, -10.005], [2.532, 5.445, -9.85], [0.011, 7.262, -8.26], [2.516, 10.675, -8.172], [2.526, 7.234, -8.197], [2.516, 3.583, -8.155], [5.036, 3.621, -8.126], [1.25, 0.815, -8.118], [3.785, 0.807, -8.111], [3.783, 8.004, -8.077], [1.27, 8.014, -8.085], [1.258, 4.38, -8.091], [3.78, 4.378, -8.091], [0.002, 0.029, -8.029], [0.003, 6.256, -6.959], [5.037, 2.649, -6.955], [1.256, 1.796, -6.943], [3.781, 1.797, -6.947], [3.788, 5.395, -6.966], [2.521, 6.248, -6.941], [1.253, 5.394, -6.962], [2.519, 2.654, -6.932], [2.52, 9.789, -6.91], [1.263, 8.914, -6.896], [3.778, 8.911, -6.894], [5.037, 9.748, -6.907], [0.004, 7.14, -5.674], [0.001, 3.575, -5.681], [1.258, 0.892, -5.668], [3.778, 0.891, -5.672], [3.778, 4.464, -5.676], [2.522, 3.571, -5.678], [2.517, 7.13, -5.666], [2.518, 0.008, -5.664], [1.265, 8.019, -5.646], [1.263, 4.459, -5.675], [0.001, 0.009, -5.658], [3.775, 8.011, -5.648], [5.033, 2.67, -4.413], [3.776, 1.783, -4.413], [5.039, 6.23, -4.414], [2.52, 6.229, -4.411], [2.518, 2.672, -4.411], [3.781, 5.347, -4.409], [1.257, 1.786, -4.41], [2.518, 9.795, -4.402], [5.032, 9.796, -4.405], [1.256, 8.908, -4.394], [1.26, 5.346, -4.41], [3.777, 8.903, -4.397], [0.0, 7.121, -3.147], [3.777, 4.451, -3.147], [0.0, 0.0, -3.147], [3.777, 8.011, -3.147], [0.0, 3.561, -3.147], [3.777, 0.89, -3.147], [2.518, 7.121, -3.147], [1.259, 4.451, -3.147], [2.518, 0.0, -3.147], [1.259, 8.011, -3.147], [2.518, 3.561, -3.147], [1.259, 0.89, -3.147], [1.259, 8.902, -1.888], [0.0, 6.231, -1.888], [1.259, 1.78, -1.888], [0.0, 9.792, -1.888], [1.259, 5.341, -1.888], [0.0, 2.67, -1.888], [3.777, 8.902, -1.888], [2.518, 6.231, -1.888], [3.777, 1.78, -1.888], [2.518, 9.792, -1.888], [3.777, 5.341, -1.888], [2.518, 2.67, -1.888], [2.518, 0.0, -0.629], [1.259, 8.011, -0.629], [2.518, 3.561, -0.629], [1.259, 0.89, -0.629], [2.518, 7.121, -0.629], [1.259, 4.451, -0.629], [0.0, 0.0, -0.629], [3.777, 8.011, -0.629], [0.0, 3.561, -0.629], [3.777, 0.89, -0.629], [0.0, 7.121, -0.629], [3.777, 4.451, -0.629], [3.777, 1.78, 0.629], [2.518, 9.792, 0.629], [3.777, 5.341, 0.629], [2.518, 2.67, 0.629], [3.777, 8.902, 0.629], [2.518, 6.231, 0.629], [1.259, 1.78, 0.629], [0.0, 9.792, 0.629], [1.259, 5.341, 0.629], [0.0, 2.67, 0.629], [1.259, 8.902, 0.629], [0.0, 6.231, 0.629], [0.0, 3.561, 1.888], [3.777, 0.89, 1.888], [0.0, 7.121, 1.888], [3.777, 4.451, 1.888], [0.0, 0.0, 1.888], [3.777, 8.011, 1.888], [2.518, 3.561, 1.888], [1.259, 0.89, 1.888], [2.518, 7.121, 1.888], [1.259, 4.451, 1.888], [2.518, 0.0, 1.888], [1.259, 8.011, 1.888], [1.259, 5.341, 3.147], [0.0, 2.67, 3.147], [1.259, 8.902, 3.147], [0.0, 6.231, 3.147], [1.259, 1.78, 3.147], [0.0, 9.792, 3.147], [3.777, 5.341, 3.147], [2.518, 2.67, 3.147], [3.777, 8.902, 3.147], [2.518, 6.231, 3.147], [3.777, 1.78, 3.147], [2.518, 9.792, 3.147], [2.529, 3.572, 4.398], [3.78, 4.453, 4.392], [1.26, 4.444, 4.401], [0.002, 3.57, 4.398], [5.034, 7.119, 4.41], [2.521, 7.117, 4.409], [1.258, 7.996, 4.412], [1.268, 0.897, 4.415], [3.776, 8.007, 4.415], [5.039, 0.007, 4.415], [3.782, 0.887, 4.415], [2.517, -0.004, 4.421], [3.782, 5.353, 5.643], [2.507, 6.189, 5.655], [1.256, 5.337, 5.663], [5.032, 6.207, 5.665], [2.549, 2.692, 5.668], [1.277, 1.858, 5.672], [0.017, 2.698, 5.675], [3.802, 1.808, 5.668], [3.76, 8.887, 5.703], [1.245, 8.879, 5.705], [2.505, 9.751, 5.71], [5.031, 9.745, 5.709], [1.28, 0.859, 6.763], [0.014, 0.106, 6.777], [2.474, 7.1, 6.871], [3.821, 4.444, 6.877], [2.524, 0.076, 6.847], [2.549, 3.614, 6.882], [1.305, 4.402, 6.913], [3.804, 0.856, 6.887], [0.029, 3.618, 6.9], [4.996, 7.138, 6.894], [3.75, 7.939, 6.911], [1.24, 7.908, 6.897], [4.21, 5.746, 8.526], [1.659, 5.686, 8.645], [3.686, 2.572, 8.678], [1.365, 0.268, 8.734], [2.694, 8.438, 9.008], [0.262, 4.312, 10.572], [0.196, 9.647, 10.658], [0.389, 7.02, 10.675], [0.387, 1.601, 10.771], [2.829, 5.52, 11.243], [2.81, 0.306, 11.441], [1.227, 3.194, 12.821], [1.048, 8.548, 12.953], [3.751, 2.933, 12.306], [3.554, 8.22, 12.198], [0.269, 5.824, 13.542], [0.247, 0.446, 13.655], [2.97, 4.402, 14.42], [2.915, 9.731, 14.555], [2.719, 1.726, 14.486], [2.714, 7.093, 14.476], [0.291, 3.117, 15.796], [0.356, 8.479, 15.914]]}}], "notes_on_the_results": {"notes": ["the search could add or remove atoms at the chemical potentials given, as if from a reservoir, and the interface energy includes what that gained; had the two crystals been their only source, with pure elements left over, the same cells would give 4.34 J/m², or less if those elements reacted in turn"]}, "run_times": ["structure search with the learned potential PET-MAD, 3 runs (134 to 189 atoms): 667 to 928 s each on 16 vCPUs (AMD EPYC).", "r²SCAN relaxation in our DFT code, 2 runs (184 to 189 atoms): 339 to 343 s each on 16 vCPUs (Intel Xeon).", "r²SCAN single point in our DFT code (184 atoms): 525 s on 16 vCPUs (Intel Xeon).", "r²SCAN single point in our DFT code (189 atoms): 319 s on 16 vCPUs (Intel Xeon)."]}